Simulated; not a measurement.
{"material": "amorphous B₀.₈Si₀.₂O₀.₆₄N₀.₆₄ on GaAs", "family": "amorphous insulators on silicon, germanium and other cubic channels", "design": {"channel": "GaAs", "host": "B", "guest": "Si", "share": 0.2, "nitrogen": 0.5}, "what": "one periodic stack of amorphous B₀.₈Si₀.₂O₀.₆₄N₀.₆₄ and GaAs(001), with two interfaces", "formula": "Ga48As40B64N56O56Si16", "method": "A stack is periodic, with two abrupt interfaces on GaAs(001), and has no native oxide, interlayer, hydrogen or fixed charge. Both of the channel's faces end in Ga. The insulator has just enough extra anions to take the electrons of the faces' cut bonds. The insulator was melted and quenched between the faces by the learned potential PET-MAD, with every mass set to 25 u, under restraints that keep the channel whole, its back bonds free of anions, the anions apart and the film unpolarised. Then r²SCAN relaxed it for up to about eight steps at one k-point, with the channel's inner planes held, and lined up the two sides by the potentials at their atoms. The insulator's edges are medians over 6 cells of the glass alone, which PET-MAD quenched and r²SCAN relaxed. They are from PBE0 with 1/ε∞ of exact exchange, in one snapshot of PET-MAD's zero-point and 300 K vibrations. The channel's edges are HSE06's at r²SCAN's lattice, with the valence edge raised as spin–orbit coupling raises r²SCAN's. The code is our DFT code, but for the channel's lattice and spin–orbit shift and the glass's ε∞, which are VASP's.", "check_against_measurements": {"summary": "This method failed its check, against internal photoemission from one group on 12 channels and photoemission from seven groups on silicon. Between channels, a change in the insulator's conduction edge over the channel's valence edge was 0.68 eV off (root mean square), where 0.5 was allowed and predicting no change gives 0.70. A change of insulator was 0.69 eV off for electrons, against 0.64, and 0.87 for holes, against 0.92. Without silica, both were about twice as far off as predicting no change. Against internal photoemission, the conduction edges of insulators other than silica lay 0.5 eV too low on silicon, on average, and 0.5 eV too high on germanium. Barriers for holes were 0.7 eV too high on average, and Al₂O₃'s and HfO₂'s on silicon 0.9 to 2.3 eV too high. Nine of the alloy channels weren't compared, SiGe among them. The channel's gap, which the barrier for electrons subtracts, is unchecked, as are the density, the permittivity and the bonds.", "properties": {}}, "caveats": ["The potential feels no long-range field, and it sets where the ions near the interface end up, and so the interface's dipole. Melting eight pairs again in r²SCAN moved their mean barriers by up to 0.7 eV, and the standard errors leave that out.", "A stack has a gap if r²SCAN gives it over 0.3 eV at its one k-point. The others are averaged in, and the mean is unsound if they are the majority.", "By our own rule, a cell is partly crystallised if its cations' strongest Bragg peak is over half a perfect crystal's. Glassy ones have 0.15 to 0.4 of it, and some lie between.", "The hybrid's gaps of these glasses can miss those of real films by about 2 eV either way. Silica's is 9.9 eV against a measured 8.9 (Afanas'ev and Stesmans, 2000)."], "this_stack": {"electron_barrier_ev": 4.176, "hole_barrier_ev": 1.526, "r2scan_gap_at_one_k_point_ev": 0.44}, "mean_of_all_stacks": {"electron_barrier_ev": null, "hole_barrier_ev": null, "percent_with_a_gap": 20.0}, "partly_crystallised": false, "strongest_bragg_peak_of_the_cations": 0.113, "mean_atom_of_the_channel_faces": {"bonds_to_insulator_anions": 1.75, "bonds_to_insulator_cations": 0.062, "bonds_along_the_face": 0.0, "share_with_under_four_bonds": 0.25}, "largest_force_left_ev_angstrom": 0.087, "quench_ps": 13.8, "structure_from_learned_potential": {"lattice_angstrom": [[11.336, 0.0, 0.0], [0.0, 11.336, 0.0], [0.0, 0.0, 33.446]], "sites_fractional": [["Ga", 0.0165, 0.9929, 0.4285], ["Ga", 0.2688, 0.2834, 0.4247], ["Ga", 0.0196, 0.534, 0.4426], ["Ga", 0.2195, 0.7284, 0.416], ["Ga", 0.5141, 0.0169, 0.4184], ["Ga", 0.7234, 0.2047, 0.4177], ["Ga", 0.5051, 0.4883, 0.423], ["Ga", 0.7631, 0.7793, 0.42], ["As", 0.1205, 0.3944, 0.3881], ["As", 0.3798, 0.1426, 0.3814], ["As", 0.1313, 0.8847, 0.3797], ["As", 0.3821, 0.6234, 0.3811], ["As", 0.6336, 0.3694, 0.3819], ["As", 0.8946, 0.1269, 0.3852], ["As", 0.626, 0.8807, 0.3771], ["As", 0.886, 0.6302, 0.3877], ["Ga", 0.0103, 0.261, 0.3413], ["Ga", 0.2602, 0.0113, 0.3386], ["Ga", 0.9976, 0.7508, 0.3395], ["Ga", 0.25, 0.501, 0.3401], ["Ga", 0.5034, 0.2544, 0.3371], ["Ga", 0.7583, 0.0043, 0.3385], ["Ga", 0.5017, 0.75, 0.3377], ["Ga", 0.7605, 0.5075, 0.3412], ["As", 0.125, 0.125, 0.2966], ["As", 0.375, 0.375, 0.2966], ["As", 0.125, 0.625, 0.2966], ["As", 0.375, 0.875, 0.2966], ["As", 0.625, 0.125, 0.2966], ["As", 0.875, 0.375, 0.2966], ["As", 0.625, 0.625, 0.2966], ["As", 0.875, 0.875, 0.2966], ["Ga", 0.0, 0.0, 0.2542], ["Ga", 0.25, 0.25, 0.2542], ["Ga", 0.0, 0.5, 0.2542], ["Ga", 0.25, 0.75, 0.2542], ["Ga", 0.5, 0.0, 0.2542], ["Ga", 0.75, 0.25, 0.2542], ["Ga", 0.5, 0.5, 0.2542], ["Ga", 0.75, 0.75, 0.2542], ["As", 0.125, 0.375, 0.2118], ["As", 0.375, 0.125, 0.2118], ["As", 0.125, 0.875, 0.2118], ["As", 0.375, 0.625, 0.2118], ["As", 0.625, 0.375, 0.2118], ["As", 0.875, 0.125, 0.2118], ["As", 0.625, 0.875, 0.2118], ["As", 0.875, 0.625, 0.2118], ["Ga", 0.0, 0.25, 0.1695], ["Ga", 0.25, 0.0, 0.1695], ["Ga", 0.0, 0.75, 0.1695], ["Ga", 0.25, 0.5, 0.1695], ["Ga", 0.5, 0.25, 0.1695], ["Ga", 0.75, 0.0, 0.1695], ["Ga", 0.5, 0.75, 0.1695], ["Ga", 0.75, 0.5, 0.1695], ["As", 0.125, 0.125, 0.1271], ["As", 0.375, 0.375, 0.1271], ["As", 0.125, 0.625, 0.1271], ["As", 0.375, 0.875, 0.1271], ["As", 0.625, 0.125, 0.1271], ["As", 0.875, 0.375, 0.1271], ["As", 0.625, 0.625, 0.1271], ["As", 0.875, 0.875, 0.1271], ["Ga", 0.9985, 0.0073, 0.0853], ["Ga", 0.2489, 0.2516, 0.0827], ["Ga", 0.0012, 0.4979, 0.0824], ["Ga", 0.2472, 0.75, 0.0875], ["Ga", 0.5004, 0.0007, 0.0864], ["Ga", 0.756, 0.2529, 0.0831], ["Ga", 0.5018, 0.4941, 0.0856], ["Ga", 0.7522, 0.7495, 0.0863], ["As", 0.1254, 0.3685, 0.0347], ["As", 0.3871, 0.1272, 0.0385], ["As", 0.13, 0.8803, 0.0451], ["As", 0.3704, 0.6239, 0.0475], ["As", 0.6303, 0.3806, 0.0396], ["As", 0.8884, 0.1329, 0.0399], ["As", 0.6318, 0.8833, 0.0475], ["As", 0.8728, 0.628, 0.0419], ["Ga", 0.0211, 0.2272, 0.987], ["Ga", 0.2888, 0.9647, 0.0051], ["Ga", 0.9745, 0.7864, 0.0071], ["Ga", 0.2781, 0.4853, 0.0019], ["Ga", 0.5658, 0.2033, 0.0044], ["Ga", 0.7581, 0.0014, 0.0023], ["Ga", 0.5075, 0.7475, 0.0127], ["Ga", 0.7164, 0.5474, 0.998], ["O", 0.0344, 0.0319, 0.8944], ["O", 0.2358, 0.1926, 0.8899], ["B", 0.8044, 0.4338, 0.6259], ["B", 0.5675, 0.7558, 0.778], ["O", 0.7909, 0.9861, 0.8492], ["N", 0.7378, 0.4186, 0.5221], ["O", 0.8007, 0.7522, 0.8573], ["N", 0.4081, 0.0815, 0.7786], ["B", 0.4948, 0.6617, 0.6242], ["B", 0.267, 0.6482, 0.4757], ["B", 0.8202, 0.8297, 0.9495], ["N", 0.6519, 0.0999, 0.9723], ["N", 0.4184, 0.2989, 0.9034], ["B", 0.0199, 0.5035, 0.812], ["B", 0.6162, 0.5454, 0.8785], ["O", 0.8467, 0.4981, 0.729], ["B", 0.8528, 0.8639, 0.4816], ["Si", 0.6678, 0.7085, 0.5677], ["B", 0.9131, 0.598, 0.727], ["B", 0.0915, 0.6455, 0.9299], ["B", 0.8821, 0.8938, 0.6187], ["B", 0.2899, 0.6211, 0.6509], ["N", 0.9422, 0.1107, 0.5427], ["N", 0.5847, 0.0716, 0.8384], ["O", 0.5893, 0.2784, 0.8581], ["O", 0.3063, 0.2808, 0.6115], ["O", 0.125, 0.9245, 0.9444], ["B", 0.9172, 0.83, 0.7385], ["B", 0.1744, 0.7894, 0.6635], ["B", 0.9349, 0.988, 0.7185], ["O", 0.079, 0.404, 0.8797], ["Si", 0.4418, 0.5541, 0.7649], ["B", 0.3708, 0.914, 0.8744], ["B", 0.2412, 0.9747, 0.5752], ["B", 0.9561, 0.2231, 0.5651], ["B", 0.971, 0.2176, 0.7095], ["O", 0.5865, 0.9394, 0.6481], ["N", 0.5107, 0.7658, 0.4834], ["O", 0.2671, 0.4881, 0.8939], ["B", 0.128, 0.6353, 0.7104], ["N", 0.1767, 0.8103, 0.6212], ["N", 0.9346, 0.0994, 0.7003], ["B", 0.3137, 0.4668, 0.7021], ["O", 0.9156, 0.8951, 0.5149], ["N", 0.8683, 0.8907, 0.9815], ["B", 0.3528, 0.1823, 0.7984], ["B", 0.7075, 0.3542, 0.562], ["O", 0.9386, 0.9858, 0.6367], ["O", 0.0872, 0.7287, 0.9634], ["B", 0.5677, 0.6711, 0.9398], ["Si", 0.0193, 0.9879, 0.529], ["B", 0.8609, 0.4555, 0.51], ["O", 0.7042, 0.0959, 0.8997], ["O", 0.0172, 0.5943, 0.7047], ["B", 0.1586, 0.4411, 0.91], ["B", 0.141, 0.3389, 0.7027], ["B", 0.7838, 0.7303, 0.7736], ["N", 0.3772, 0.9183, 0.8342], ["B", 0.7027, 0.987, 0.6447], ["Si", 0.6111, 0.4932, 0.5127], ["O", 0.2604, 0.0894, 0.5855], ["N", 0.8817, 0.7051, 0.7471], ["O", 0.169, 0.6701, 0.7468], ["N", 0.7559, 0.89, 0.6221], ["N", 0.2562, 0.25, 0.7786], ["N", 0.3641, 0.9154, 0.9131], ["Si", 0.0894, 0.7452, 0.8464], ["B", 0.4816, 0.3107, 0.5441], ["Si", 0.3868, 0.4452, 0.9154], ["B", 0.2025, 0.0937, 0.4835], ["B", 0.2929, 0.8593, 0.8075], ["B", 0.6812, 0.1541, 0.9345], ["O", 0.6002, 0.6009, 0.5454], ["N", 0.3797, 0.2261, 0.5461], ["O", 0.5505, 0.4969, 0.7906], ["B", 0.0826, 0.8509, 0.595], ["O", 0.7551, 0.085, 0.6568], ["B", 0.5199, 0.3467, 0.8818], ["N", 0.7392, 0.8078, 0.475], ["B", 0.6462, 0.5632, 0.8034], ["N", 0.5378, 0.5479, 0.6434], ["N", 0.1993, 0.6675, 0.675], ["O", 0.1818, 0.3415, 0.9382], ["N", 0.321, 0.4893, 0.6575], ["O", 0.8236, 0.251, 0.5627], ["O", 0.8887, 0.4825, 0.4706], ["Si", 0.228, 0.3889, 0.6274], ["B", 0.5267, 0.1828, 0.8442], ["B", 0.3128, 0.1984, 0.581], ["B", 0.3141, 0.0208, 0.7594], ["N", 0.5204, 0.1, 0.5135], ["B", 0.806, 0.4713, 0.8488], ["O", 0.1401, 0.3382, 0.6619], ["O", 0.1651, 0.8759, 0.6907], ["B", 0.6086, 0.1634, 0.5381], ["N", 0.9598, 0.8106, 0.5989], ["B", 0.6511, 0.4795, 0.637], ["O", 0.8345, 0.3947, 0.8857], ["B", 0.8857, 0.088, 0.6554], ["O", 0.3856, 0.4759, 0.9626], ["B", 0.6273, 0.091, 0.4882], ["O", 0.7903, 0.4791, 0.9565], ["B", 0.4527, 0.5115, 0.6717], ["O", 0.4121, 0.9342, 0.4497], ["O", 0.1034, 0.5327, 0.9364], ["O", 0.3725, 0.3893, 0.4553], ["Si", 0.2024, 0.6387, 0.7933], ["N", 0.0116, 0.9187, 0.7473], ["O", 0.1898, 0.1841, 0.4587], ["O", 0.9198, 0.2819, 0.9481], ["N", 0.6415, 0.6396, 0.9047], ["O", 0.0981, 0.017, 0.4856], ["Si", 0.223, 0.3991, 0.775], ["B", 0.8317, 0.4219, 0.6967], ["N", 0.7147, 0.1134, 0.5201], ["N", 0.3971, 0.2033, 0.8383], ["B", 0.9237, 0.2994, 0.647], ["O", 0.9043, 0.8823, 0.444], ["N", 0.6964, 0.523, 0.8431], ["B", 0.1849, 0.227, 0.9261], ["O", 0.9959, 0.6012, 0.5893], ["N", 0.6362, 0.0972, 0.4464], ["N", 0.0998, 0.7357, 0.8982], ["Si", 0.9633, 0.3506, 0.8607], ["N", 0.5193, 0.4709, 0.8888], ["Si", 0.4994, 0.9813, 0.8063], ["O", 0.9294, 0.1892, 0.632], ["N", 0.5877, 0.7394, 0.6102], ["B", 0.3444, 0.2322, 0.8768], ["Si", 0.753, 0.7349, 0.9015], ["O", 0.6884, 0.2779, 0.9341], ["Si", 0.8077, 0.3575, 0.9348], ["O", 0.463, 0.6943, 0.7663], ["B", 0.3944, 0.4553, 0.4901], ["N", 0.2776, 0.8994, 0.7671], ["O", 0.7223, 0.8589, 0.9257], ["N", 0.7498, 0.4588, 0.6648], ["N", 0.4777, 0.4142, 0.5205], ["N", 0.1286, 0.1391, 0.9515], ["B", 0.8208, 0.1479, 0.5378], ["O", 0.2998, 0.0648, 0.5054], ["N", 0.9111, 0.4526, 0.8263], ["N", 0.4295, 0.504, 0.7148], ["N", 0.0841, 0.2516, 0.7273], ["N", 0.3062, 0.5228, 0.7884], ["B", 0.409, 0.8338, 0.9404], ["O", 0.8623, 0.7206, 0.9343], ["N", 0.0727, 0.6137, 0.8204], ["O", 0.0445, 0.2955, 0.5702], ["N", 0.6746, 0.6723, 0.7833], ["O", 0.6457, 0.8206, 0.538], ["O", 0.8087, 0.8449, 0.7877], ["N", 0.2147, 0.0713, 0.7379], ["Si", 0.156, 0.9298, 0.736], ["N", 0.2206, 0.4177, 0.723], ["N", 0.223, 0.7623, 0.8219], ["B", 0.0972, 0.0344, 0.9304], ["B", 0.2982, 0.7987, 0.6077], ["N", 0.9239, 0.4043, 0.6215], ["N", 0.7034, 0.4296, 0.5999], ["N", 0.9613, 0.2077, 0.8523], ["O", 0.1574, 0.4639, 0.5953], ["N", 0.5973, 0.272, 0.5588], ["O", 0.0902, 0.4238, 0.7911], ["B", 0.104, 0.8129, 0.9322], ["N", 0.3684, 0.5839, 0.4895], ["Si", 0.0114, 0.4512, 0.5821], ["O", 0.9492, 0.4593, 0.5371], ["B", 0.6934, 0.0497, 0.862], ["O", 0.8038, 0.677, 0.5754], ["B", 0.4857, 0.6411, 0.4824], ["O", 0.8532, 0.8971, 0.711], ["B", 0.998, 0.1211, 0.8733], ["B", 0.6334, 0.8013, 0.4977], ["B", 0.9209, 0.6922, 0.5874], ["O", 0.3944, 0.8511, 0.9823], ["N", 0.6019, 0.6539, 0.9796], ["B", 0.3988, 0.1283, 0.5188], ["O", 0.2982, 0.7721, 0.4679], ["B", 0.1812, 0.1876, 0.7479], ["N", 0.5778, 0.5593, 0.4681], ["N", 0.9025, 0.3164, 0.69], ["B", 0.6363, 0.8456, 0.6266], ["N", 0.5698, 0.8735, 0.7858], ["O", 0.4663, 0.7325, 0.9294], ["B", 0.4119, 0.8307, 0.4681], ["N", 0.1563, 0.6235, 0.4564], ["N", 0.3666, 0.6946, 0.625], ["N", 0.1202, 0.9336, 0.5636], ["O", 0.9935, 0.8514, 0.8379], ["Si", 0.8503, 0.866, 0.833], ["O", 0.3303, 0.8888, 0.5822]]}, "structure_after_r2scan": {"lattice_angstrom": [[11.336, 0.0, 0.0], [0.0, 11.336, 0.0], [0.0, 0.0, 33.446]], "sites_fractional": [["Ga", 0.0045, 0.9904, 0.4303], ["Ga", 0.2609, 0.2697, 0.4226], ["Ga", 0.0112, 0.5212, 0.4426], ["Ga", 0.2095, 0.724, 0.4155], ["Ga", 0.5115, 0.0089, 0.4191], ["Ga", 0.7181, 0.2021, 0.4196], ["Ga", 0.4968, 0.4812, 0.4205], ["Ga", 0.7558, 0.7728, 0.4186], ["As", 0.1166, 0.3872, 0.3867], ["As", 0.3783, 0.1349, 0.381], ["As", 0.1227, 0.8835, 0.3805], ["As", 0.3752, 0.6208, 0.3804], ["As", 0.6304, 0.3642, 0.3812], ["As", 0.8887, 0.1253, 0.3855], ["As", 0.6223, 0.8772, 0.3758], ["As", 0.8819, 0.6251, 0.3874], ["Ga", 0.0068, 0.257, 0.3413], ["Ga", 0.2558, 0.0063, 0.3394], ["Ga", 0.9943, 0.7483, 0.3401], ["Ga", 0.2461, 0.4965, 0.34], ["Ga", 0.5005, 0.2507, 0.3373], ["Ga", 0.7563, 0.0029, 0.3391], ["Ga", 0.4974, 0.7464, 0.3377], ["Ga", 0.7574, 0.504, 0.3415], ["As", 0.125, 0.125, 0.2966], ["As", 0.375, 0.375, 0.2966], ["As", 0.125, 0.625, 0.2966], ["As", 0.375, 0.875, 0.2966], ["As", 0.625, 0.125, 0.2966], ["As", 0.875, 0.375, 0.2966], ["As", 0.625, 0.625, 0.2966], ["As", 0.875, 0.875, 0.2966], ["Ga", 0.0, 0.0, 0.2542], ["Ga", 0.25, 0.25, 0.2542], ["Ga", 0.0, 0.5, 0.2542], ["Ga", 0.25, 0.75, 0.2542], ["Ga", 0.5, 0.0, 0.2542], ["Ga", 0.75, 0.25, 0.2542], ["Ga", 0.5, 0.5, 0.2542], ["Ga", 0.75, 0.75, 0.2542], ["As", 0.125, 0.375, 0.2118], ["As", 0.375, 0.125, 0.2118], ["As", 0.125, 0.875, 0.2118], ["As", 0.375, 0.625, 0.2118], ["As", 0.625, 0.375, 0.2118], ["As", 0.875, 0.125, 0.2118], ["As", 0.625, 0.875, 0.2118], ["As", 0.875, 0.625, 0.2118], ["Ga", 0.0, 0.25, 0.1695], ["Ga", 0.25, 0.0, 0.1695], ["Ga", 0.0, 0.75, 0.1695], ["Ga", 0.25, 0.5, 0.1695], ["Ga", 0.5, 0.25, 0.1695], ["Ga", 0.75, 0.0, 0.1695], ["Ga", 0.5, 0.75, 0.1695], ["Ga", 0.75, 0.5, 0.1695], ["As", 0.125, 0.125, 0.1271], ["As", 0.375, 0.375, 0.1271], ["As", 0.125, 0.625, 0.1271], ["As", 0.375, 0.875, 0.1271], ["As", 0.625, 0.125, 0.1271], ["As", 0.875, 0.375, 0.1271], ["As", 0.625, 0.625, 0.1271], ["As", 0.875, 0.875, 0.1271], ["Ga", 0.9975, 0.0071, 0.084], ["Ga", 0.2468, 0.2512, 0.082], ["Ga", 0.9992, 0.4972, 0.0819], ["Ga", 0.2433, 0.7527, 0.0864], ["Ga", 0.4977, 0.0021, 0.0858], ["Ga", 0.7547, 0.2514, 0.0828], ["Ga", 0.5001, 0.4943, 0.0853], ["Ga", 0.7505, 0.7499, 0.0859], ["As", 0.1156, 0.3631, 0.0344], ["As", 0.3818, 0.126, 0.0373], ["As", 0.1226, 0.8774, 0.0418], ["As", 0.3649, 0.622, 0.0471], ["As", 0.6263, 0.3773, 0.0396], ["As", 0.8799, 0.1281, 0.0387], ["As", 0.6257, 0.8802, 0.0469], ["As", 0.8659, 0.624, 0.0412], ["Ga", 0.0081, 0.2238, 0.9839], ["Ga", 0.2798, 0.9676, 0.0017], ["Ga", 0.9645, 0.7794, 0.0044], ["Ga", 0.2711, 0.4788, 0.0039], ["Ga", 0.5608, 0.2014, 0.0025], ["Ga", 0.7494, 0.9944, 0.0002], ["Ga", 0.4989, 0.7469, 0.0118], ["Ga", 0.7068, 0.5441, 0.9973], ["O", 0.9757, 0.0206, 0.9015], ["O", 0.2082, 0.1744, 0.8891], ["B", 0.7855, 0.4192, 0.6222], ["B", 0.5389, 0.7362, 0.7766], ["O", 0.7623, 0.9689, 0.8472], ["N", 0.7259, 0.3995, 0.5181], ["O", 0.7716, 0.737, 0.8571], ["N", 0.3775, 0.0596, 0.7775], ["B", 0.4761, 0.6411, 0.6226], ["B", 0.2583, 0.6358, 0.4738], ["B", 0.7996, 0.8159, 0.9485], ["N", 0.6408, 0.0913, 0.9711], ["N", 0.3926, 0.2783, 0.9021], ["B", 0.9893, 0.4822, 0.8083], ["B", 0.5892, 0.5283, 0.8781], ["O", 0.8324, 0.4725, 0.7265], ["B", 0.8377, 0.8581, 0.4802], ["Si", 0.6523, 0.6869, 0.566], ["B", 0.8869, 0.58, 0.7231], ["B", 0.0622, 0.6255, 0.9277], ["B", 0.8655, 0.87, 0.6129], ["B", 0.2695, 0.5998, 0.6483], ["N", 0.9219, 0.0938, 0.5516], ["N", 0.5544, 0.052, 0.837], ["O", 0.5595, 0.2604, 0.8552], ["O", 0.292, 0.2628, 0.6078], ["O", 0.1037, 0.9051, 0.9381], ["B", 0.8877, 0.8098, 0.7322], ["B", 0.1538, 0.7672, 0.6606], ["B", 0.9117, 0.9662, 0.7122], ["O", 0.056, 0.3855, 0.8776], ["Si", 0.4141, 0.534, 0.7638], ["B", 0.3467, 0.8894, 0.8726], ["B", 0.226, 0.9559, 0.5727], ["B", 0.9669, 0.1822, 0.5813], ["B", 0.9514, 0.1946, 0.7029], ["O", 0.5719, 0.9246, 0.6423], ["N", 0.5003, 0.753, 0.4815], ["O", 0.2415, 0.4686, 0.8971], ["B", 0.1026, 0.6168, 0.7066], ["N", 0.1597, 0.7909, 0.6187], ["N", 0.9162, 0.0767, 0.6925], ["B", 0.2913, 0.4471, 0.6999], ["O", 0.8972, 0.8897, 0.5136], ["N", 0.8545, 0.8797, 0.9788], ["B", 0.3224, 0.161, 0.7968], ["B", 0.6909, 0.3292, 0.561], ["O", 0.9229, 0.9649, 0.6299], ["O", 0.066, 0.7121, 0.9609], ["B", 0.5444, 0.655, 0.9402], ["Si", 0.998, 0.979, 0.5312], ["B", 0.8491, 0.4289, 0.5064], ["O", 0.6771, 0.083, 0.8972], ["O", 0.9897, 0.5837, 0.7], ["B", 0.1294, 0.4213, 0.9102], ["B", 0.1195, 0.3186, 0.6987], ["B", 0.7552, 0.7115, 0.7708], ["N", 0.3501, 0.8926, 0.8324], ["B", 0.6877, 0.969, 0.6372], ["Si", 0.6005, 0.4753, 0.5099], ["O", 0.2472, 0.0714, 0.5813], ["N", 0.8481, 0.6869, 0.7419], ["O", 0.1416, 0.6495, 0.7437], ["N", 0.74, 0.868, 0.6167], ["N", 0.2276, 0.229, 0.7761], ["N", 0.3437, 0.8956, 0.9116], ["Si", 0.059, 0.7234, 0.8432], ["B", 0.4636, 0.2941, 0.5401], ["Si", 0.3642, 0.4229, 0.916], ["B", 0.1846, 0.0836, 0.4812], ["B", 0.2647, 0.8359, 0.8052], ["B", 0.6615, 0.142, 0.932], ["O", 0.5843, 0.5825, 0.5422], ["N", 0.3608, 0.2113, 0.5412], ["O", 0.5217, 0.4779, 0.7904], ["B", 0.0675, 0.83, 0.5919], ["O", 0.7422, 0.0702, 0.6464], ["B", 0.4928, 0.3277, 0.88], ["N", 0.7262, 0.8004, 0.4729], ["B", 0.6181, 0.5445, 0.8023], ["N", 0.5179, 0.5277, 0.642], ["N", 0.178, 0.6453, 0.672], ["O", 0.1467, 0.3193, 0.9383], ["N", 0.3019, 0.469, 0.6554], ["O", 0.7867, 0.2432, 0.5654], ["O", 0.8777, 0.4626, 0.4667], ["Si", 0.2119, 0.3691, 0.624], ["B", 0.4964, 0.1634, 0.8424], ["B", 0.297, 0.1818, 0.5767], ["B", 0.2838, 0.999, 0.7583], ["N", 0.5069, 0.0822, 0.5109], ["B", 0.7794, 0.455, 0.8474], ["O", 0.1215, 0.3176, 0.6578], ["O", 0.1431, 0.8533, 0.688], ["B", 0.5917, 0.1466, 0.5374], ["N", 0.9448, 0.7872, 0.5942], ["B", 0.6329, 0.4634, 0.6346], ["O", 0.8122, 0.3842, 0.8856], ["B", 0.8692, 0.0625, 0.6489], ["O", 0.3703, 0.4487, 0.9638], ["B", 0.6205, 0.079, 0.4887], ["O", 0.771, 0.4657, 0.9563], ["B", 0.4335, 0.4915, 0.6705], ["O", 0.4038, 0.9195, 0.4455], ["O", 0.0692, 0.5127, 0.9352], ["O", 0.3612, 0.3793, 0.4503], ["Si", 0.1729, 0.6173, 0.79], ["N", 0.9827, 0.8962, 0.742], ["O", 0.1722, 0.1675, 0.4532], ["O", 0.8948, 0.2656, 0.9471], ["N", 0.6138, 0.6241, 0.9043], ["O", 0.0748, 0.0164, 0.4864], ["Si", 0.1939, 0.378, 0.7719], ["B", 0.8146, 0.4026, 0.6926], ["N", 0.7027, 0.0983, 0.5215], ["N", 0.367, 0.1839, 0.8368], ["B", 0.9115, 0.2881, 0.6414], ["O", 0.8914, 0.8784, 0.4426], ["N", 0.6691, 0.5064, 0.8425], ["B", 0.1598, 0.2055, 0.9254], ["O", 0.983, 0.5796, 0.5793], ["N", 0.6323, 0.0909, 0.4464], ["N", 0.0709, 0.7124, 0.8953], ["Si", 0.9372, 0.3343, 0.8598], ["N", 0.4938, 0.4519, 0.8885], ["Si", 0.4709, 0.9597, 0.8045], ["O", 0.9298, 0.1748, 0.6238], ["N", 0.5707, 0.7175, 0.6082], ["B", 0.3171, 0.213, 0.8753], ["Si", 0.7264, 0.7193, 0.9015], ["O", 0.6651, 0.2667, 0.9318], ["Si", 0.7851, 0.3453, 0.9338], ["O", 0.4337, 0.6746, 0.766], ["B", 0.3838, 0.4413, 0.4862], ["N", 0.2487, 0.8772, 0.7653], ["O", 0.6991, 0.8447, 0.9259], ["N", 0.734, 0.4442, 0.6618], ["N", 0.4647, 0.3964, 0.5157], ["N", 0.108, 0.1167, 0.9519], ["B", 0.8034, 0.1428, 0.5436], ["O", 0.2847, 0.051, 0.5003], ["N", 0.8827, 0.4321, 0.8245], ["N", 0.4061, 0.4848, 0.7134], ["N", 0.0608, 0.23, 0.7224], ["N", 0.2769, 0.5015, 0.7862], ["B", 0.389, 0.8191, 0.9402], ["O", 0.8371, 0.7042, 0.9339], ["N", 0.041, 0.5933, 0.8165], ["O", 0.0403, 0.2687, 0.5724], ["N", 0.6472, 0.6518, 0.7815], ["O", 0.6349, 0.8008, 0.5366], ["O", 0.7813, 0.8235, 0.7862], ["N", 0.1858, 0.0491, 0.7362], ["Si", 0.1292, 0.9071, 0.733], ["N", 0.1961, 0.3977, 0.72], ["N", 0.1928, 0.7401, 0.8194], ["B", 0.0631, 0.0158, 0.9309], ["B", 0.2815, 0.779, 0.6056], ["N", 0.9062, 0.3917, 0.6167], ["N", 0.6827, 0.4154, 0.5973], ["N", 0.9278, 0.1909, 0.8529], ["O", 0.1434, 0.447, 0.5918], ["N", 0.5748, 0.2559, 0.5566], ["O", 0.0596, 0.4028, 0.7874], ["B", 0.0802, 0.7927, 0.9281], ["N", 0.3591, 0.5704, 0.486], ["Si", 0.9989, 0.428, 0.5773], ["O", 0.9437, 0.4196, 0.5312], ["B", 0.6646, 0.0334, 0.8597], ["O", 0.7879, 0.6526, 0.5729], ["B", 0.4764, 0.6284, 0.4804], ["O", 0.8255, 0.8784, 0.7048], ["B", 0.9481, 0.1066, 0.8773], ["B", 0.6221, 0.7874, 0.4964], ["B", 0.9066, 0.6694, 0.582], ["O", 0.385, 0.8506, 0.9815], ["N", 0.5889, 0.6471, 0.9794], ["B", 0.3845, 0.1121, 0.5149], ["O", 0.2892, 0.7608, 0.4662], ["B", 0.1542, 0.1665, 0.7448], ["N", 0.5689, 0.5479, 0.4655], ["N", 0.8831, 0.2939, 0.6833], ["B", 0.6198, 0.8256, 0.6227], ["N", 0.5433, 0.8546, 0.7832], ["O", 0.4368, 0.7097, 0.9325], ["B", 0.4037, 0.8181, 0.4657], ["N", 0.1468, 0.6136, 0.4542], ["N", 0.3482, 0.6742, 0.6231], ["N", 0.1049, 0.9161, 0.5614], ["O", 0.9648, 0.833, 0.8364], ["Si", 0.821, 0.8478, 0.8312], ["O", 0.3132, 0.8684, 0.5795]]}, "definitions": "The barrier for holes is the channel's valence edge less the insulator's, and that for electrons is the insulator's conduction edge less the channel's. By our own rule, the glass's valence edge passes over one filled level for every 20 anions, which in oxides usually puts it 0.2 to 0.7 eV under the highest, and with nitrogen can put it further. Its conduction edge passes over up to as many empty levels that are spread over fewer than ten atoms.", "notes_on_the_results": {"why_null": "Most of this design's stacks have no gap, so charge can cross their interfaces and pin the line-up. The mean barriers are left null, as are those of each stack with no gap."}, "run_times": ["r²SCAN and HSE06 on the channel's crystal in our DFT code (8 atoms): 46 s on 16 vCPUs (Intel Xeon).", "melt, quench and vibrations of the glass with PET-MAD, 6 runs (139 atoms): 1,446 to 3,220 s each on 4 vCPUs (AMD EPYC, Intel Xeon).", "r²SCAN relaxation of the glass in our DFT code, 6 runs (139 atoms): 175 to 737 s each on 16 vCPUs (AMD EPYC, Intel Xeon).", "levels of the glass in our DFT code, once with HSE06 and twice with dielectric-dependent PBE0, 6 runs (139 atoms): 303 to 923 s each on 16 vCPUs (AMD EPYC, Intel Xeon).", "melt and quench of the insulator on the channel with PET-MAD, 10 runs (280 atoms): 1,276 to 3,582 s each on 16 vCPUs (AMD EPYC).", "r²SCAN relaxation of the stack in our DFT code, 10 runs (280 atoms): 317 to 791 s each on 16 vCPUs (AMD EPYC, Intel Xeon)."]}